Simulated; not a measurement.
{"property": "XPS core-level shifts at a defect", "host": "wurtzite AlN", "formula": "AlN", "space_group": "P6_3mc", "defect": "a vacancy of N next to an interstitial H", "symbol": "v_N–H_i(+2)", "charge": 2, "series": ["Core-level shifts of the host's atoms around an interstitial guest next to a vacancy of N in wurtzite AlN"], "method": "Every value is calculated by DFT, and not measured, in the plane-wave PAW program VASP 6.6.1. The cell has 160 sites, on a lattice from r²SCAN in our DFT code, with one mean-value k-point, a cutoff of 410 eV and the PAW files Al_GW, H and N. The start is the lowest state of this charge in an earlier search of many sites, shapes and spins, in r²SCAN and HSE06. Its relaxation is in the meta-GGA r²SCAN, as a closed shell. That state's bonds, charges and core levels are used to choose at most three atoms, within 5.5 Å of the defect. On that structure, r²SCAN, the screened hybrid HSE06 and the GGA PBEsol give each one's binding energy as the difference of two total energies (ΔSCF), without and with a whole core hole. Its electron leaves the cell, the valence electrons relax, and the atoms and the other core electrons are held. The hole has no spin, and there is no spin–orbit coupling. Such an energy holds a constant of the PAW file, so only its shift is given, from a reference in the same supercell. Our own code aligns each cell with the perfect one by its far atoms' core levels, and takes out the potential of a charged defect's images, as Kumagai and Oba's point charges (Phys. Rev. B 89, 195205) in the crystal's calculated static permittivity. Bader charges are from critic2, with the smooth valence density summed in the whole density's basins, so they can differ from all-electron ones. The warm-ups start from neutral atoms' density, which in a charged cell draws a harmless warning from VASP's mixer (BRMIX).", "definitions": "A positive shift is to a higher binding energy. It's that between two peaks of one sample, with one Fermi level, in the limit of few defects. A defect that moves the Fermi level also moves all the peaks together, which isn't counted. A charged defect's own potential is counted, with no screening by free carriers or by a nearby defect of the other sign. The initial-state part is from the Kohn–Sham core level in the ground state, and the screening part is the rest, which is negative where the electrons screen the hole better than at the reference. The final state is the one that an SCF with a closed shell reached, and there are no satellites, widths or intensities. Few atoms lie beside a dilute defect, so a shift doesn't show that its peak could be seen. A small v is a vacancy.", "lab_check": "This method missed its lab check, whose mark was a mean miss of 25%. On 36 shifts of a host's atom with one or two known bonds changed, r²SCAN's mean miss was 0.63 eV, or 56% of the measured shifts' mean size (59% in HSE06 and 52% in PBEsol). Of the 34 that were measured at 0.3 eV or more, it gave 33 the right sign and 1 almost no shift, but it gave the smaller shift of Si–H in silicon the wrong sign. All are lines of O, C, Si, Ge or As, so no metal's line was checked, and none was measured at a lone defect in a bulk crystal. They are of the same bond at a surface, at an interface or in a film, where its strain, screening and charge differ. Our shift was too large in 13 of the 14 where our defect was charged (mostly O–H), and too small in 15 of the 22 where it was neutral. On 6 shifts between two forms of a guest, mostly in heavily doped or implanted samples, r²SCAN's mean miss was 2.55 eV (89%), with every sign right. Most of that miss is from two shifts in SiO₂ between forms of opposite charge, which it made about 2.5 times too large.", "known_error": "In our tests in r²SCAN, a cell about twice as large moved 35 shifts at 16 charged defects by a mean 0.02 eV (1.5% of their mean size) and at most 0.08, and 12 shifts at 6 neutral ones by a mean 0.04 eV (6%) and at most 0.15, at a deep defect in silicon. A cutoff of 600 eV with harder PAW files for the light elements moved 20 shifts by a mean 0.01 eV (0.7%). Like atoms' core levels in the perfect cells differ by up to 0.04 eV, and mostly by under 0.01, so a shift of under 0.1 eV means little. Searching 61 defects again, with three times the random moves, found a lower state at 7 of their 183 stable charges (4%).", "notes": ["The H fills the vacancy, so this is simply H on that site.", "H has no core level.", "In our tests on a few gas molecules, the frozen core of this PAW file for Al put two Al 2p shifts a mean 0.15 eV (12%) off all-electron ΔSCF's in PySCF."], "lines": [{"line": "Al 2p", "atom": "Al3", "which": "the Al whose bonds the defect changes most, or one of several such, which is on or near a site of its own, 2.0 Å from the nearest part of the defect", "neighbours_in_r²SCAN": "3 N at 1.83 to 1.84 Å", "Bader_charge_in_r²SCAN_e": 2.36, "against": "the line of Al in the perfect crystal", "shift_eV": {"r²SCAN": 1.63, "HSE06": 1.69, "PBEsol": 1.56}, "agreement_between_methods": "The three methods agree on the sign. They span 0.13 eV, or 8% of their mean size.", "parts_in_r²SCAN_eV": {"initial_state": 1.69, "screening": -0.06}, "alignment_and_images_included_in_r²SCAN_eV": 0.76, "reference_sites_in_r²SCAN": [{"neighbours": "4 N at 1.89 to 1.90 Å", "Bader_charge_e": 2.4}]}, {"line": "N 1s", "atom": "N17", "which": "of the N at and around the defect, the one with the largest initial-state shift, which is on or near a site of its own, 4.8 Å from the nearest part of the defect", "neighbours_in_r²SCAN": "5 Al at 1.92 to 2.32 Å", "Bader_charge_in_r²SCAN_e": -2.43, "against": "the line of N in the perfect crystal", "shift_eV": {"r²SCAN": 1.31, "HSE06": 1.32, "PBEsol": 1.27}, "agreement_between_methods": "The three methods agree on the sign. They span 0.05 eV, or 4% of their mean size.", "parts_in_r²SCAN_eV": {"initial_state": 1.45, "screening": -0.14}, "alignment_and_images_included_in_r²SCAN_eV": 0.68, "reference_sites_in_r²SCAN": [{"neighbours": "4 Al at 1.89 to 1.90 Å", "Bader_charge_e": -2.4}]}], "structure_in_r²SCAN": {"shape": "One H lies on a 4-fold site of N, with 3 Al at 2.02 Å.", "largest_force_eV_per_Å": 0.03, "triplet_above_the_closed_shell_at_this_structure_and_k_point_eV": 4.69, "nearest_and_most_shifted_atoms": {"columns": "atom, x, y and z (Å from the defect's middle), Bader charge (e), and initial-state shift (eV; Al 2p and N 1s) from its own site in the perfect crystal, or for one of the defect's own atoms from its reference", "rows": ["H1 0.002 0.002 0.089 -0.85 –", "Al2 1.699 0.982 0.560 +2.36 +1.69", "Al3 0.001 -1.960 0.561 +2.36 +1.69", "Al4 -1.698 0.984 0.561 +2.36 +1.68", "Al5 0.001 0.000 -2.620 +2.37 +1.49", "N6 1.547 0.894 2.396 -2.39 +1.12", "N7 -1.545 0.894 2.396 -2.39 +1.11", "N8 0.001 -1.783 2.397 -2.39 +1.12", "Al9 0.001 0.002 3.012 +2.40 +0.91", "N10 -1.551 -2.676 -0.103 -2.39 +1.12", "N11 -3.095 -0.005 -0.103 -2.39 +1.13", "N12 1.553 -2.676 -0.104 -2.39 +1.12", "N13 -1.542 2.686 -0.103 -2.39 +1.12", "N14 3.097 -0.005 -0.103 -2.39 +1.13", "N15 1.544 2.686 -0.102 -2.39 +1.12", "N16 -1.577 0.912 -2.610 -2.40 +1.11", "N17 0.001 0.002 -4.938 -2.43 +1.45"]}, "primitive_cell_Å": ["3.1071 0.0000 0.0000", "-1.5536 2.6908 0.0000", "0.0000 0.0000 4.9789"], "supercell_matrix": [[-4, 0, 0], [1, -2, 2], [2, 5, 0]], "nearest_image_Å": 12.4}, "run_times": ["r²SCAN relaxation in VASP, with core levels and a triplet's single point (160 atoms): 376 s on 16 vCPUs (AMD EPYC).", "r²SCAN relaxation of the perfect cell in VASP, with core levels (160 atoms): 205 s on 16 vCPUs (AMD EPYC).", "r²SCAN single point in VASP, and its Bader charges in critic2, 2 runs (160 atoms): 149 to 245 s each on 16 vCPUs (AMD EPYC, Intel Xeon).", "r²SCAN single points without a core hole and with each, in VASP, from a semilocal warm-up, 3 runs (160 atoms): 252 to 479 s each on 16 vCPUs (AMD EPYC, Intel Xeon).", "HSE06 single point without a core hole, in VASP, from a semilocal warm-up, 2 runs (160 atoms): 544 to 627 s each on 16 vCPUs (AMD EPYC, Intel Xeon).", "HSE06 single point with a core hole, in VASP, from a semilocal warm-up, 4 runs (160 atoms): 383 to 541 s each on 16 vCPUs (AMD EPYC, Intel Xeon).", "PBEsol single points without a core hole and with each, in VASP, from a semilocal warm-up, 3 runs (160 atoms): 89 to 229 s each on 16 vCPUs (Intel Xeon).", "PBEsol single point without a core hole, in VASP, from a semilocal warm-up (160 atoms): 59 s on 16 vCPUs (Intel Xeon)."]}